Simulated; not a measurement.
{"formula": "CuFeAsO6", "space_group": "C2/c", "property": "lattice thermal conductivity", "of": {"temperature_K": 600}, "method": {"name": "the phonons' Boltzmann equation with three-phonon, four-phonon and isotope scattering but none by spins, and wave-like tunnelling between branches, on forces from r²SCAN+U", "program": "The DFT code, phono3py 4.13 and FourPhonon 1.3, with our own scripts for the force constants", "known_error": "In our test of r²SCAN near 300 K on 44 crystals that are bonded in three dimensions, it lay typically 13% above single crystals' measured values and 50% above polycrystals', and one in ten was off by a factor of 2. None of those was a metal or a magnet, or held hydrogen."}, "notes": ["The crystal is taken as perfectly ordered, and any mixing of its elements on one kind of site, as in a solid solution, would usually lower the conductivity, and greatly if their masses differ widely.", "The conductivity is a mean over directions, for the perfect lattice as it is at 0 K, whether or not that survives to this temperature.", "The force constants were fitted to the forces in 40 randomly displaced supercells, with Born charges found by perturbation theory with PBEsol+U, on the crystal as relaxed in that, with a U of 7 eV on Cu and 3.5 eV on Fe.", "The forces are those of the antiferromagnetic state that was calculated, at 0 K. Heat that the spins carry is left out, and so is their scattering of phonons. That scattering would lower the lattice's part, above all where the spins are disordered. In our test at 300 K, MnF₂, MnO and MnTe, and NiO and Fe₂O₃ with a U, came out at 0.7 to 1.4 times their measured conductivities, but Cr₂O₃ at 3.4 times.", "The strongest bonds set the cubic forces' share, which says little of a loosely held atom.", "The carriers' medians are weighted by the heat that each mode carries, and that of the free path needn't be the product of the other two. These medians follow whichever modes still carry the heat, so more scattering can raise them.", "The carriers' speed along a direction is only its part that way, and the figures that name no direction are of the mean.", "Branches are counted from the lowest at each wavevector.", "The phonons' mesh has 350 wavevectors, and a listed mode's share of the heat is that of all its equivalent wavevectors together. The modes nearest Γ also stand for the longer waves that the mesh misses, so their shares, and those of the lowest frequencies, depend on the mesh.", "Tunnelling between branches is in the conductivity, and is left out of the shares of the heat and of the medians.", "An element's sites are numbered in the order in which the structure lists them.", "The heat capacity and the diffusivity too are the vibrations' alone.", "Wavevectors q are in the reciprocal axes of the conventional cell.", "The remaining notes are on the crystal's structure and ground state.", "r²SCAN binds monovalent Cu in oxides too weakly against divalent Cu and the metal, by about 0.1 eV for each Cu atom in our test against measurement. So it makes Cu₂O unstable against CuO and Cu, though the real one is stable.", "r²SCAN+U can choose the wrong magnetic order, or give one to a crystal that really has none."], "caution": "The crystal's structure or ground state is in some doubt; see the notes after the results.", "values": {"conductivity_W_per_m_K": 5.5, "conductivity_by_axis_W_per_m_K": {"a": 6.6, "b": 6.0, "c": 3.5}, "principal_conductivities_W_per_m_K": [3.3, 6.0, 7.1], "isotopically_pure_conductivity_W_per_m_K": 5.5, "conductivity_in_100_nm_grains_W_per_m_K": 4.5, "conductivity_by_axis_within_one_100_nm_grain_W_per_m_K": {"a": 5.3, "b": 5.1, "c": 2.8}, "frequency_below_which_heat_is_carried_in_100_nm_grains_cm-1": {"50%": 102, "90%": 315}, "percent_of_heat_by_the_lowest_three_branches_in_100_nm_grains": 48, "lattice_thermal_diffusivity_mm2_per_s": 1.4, "isochoric_heat_capacity_MJ_per_m3_K": 3.85, "heat_carriers": {"median_free_path_nm": 14, "median_speed_km_per_s": 3.6, "median_lifetime_ps": 3.5, "percent_of_heat_capacity_that_carries_half_the_heat": 1.2}, "heat_carriers_along_the_best_direction": {"median_speed_km_per_s": 3.0, "median_lifetime_ps": 3.8, "percent_of_heat_capacity_that_carries_half_the_heat": 0.65}, "heat_carriers_along_the_worst_direction": {"median_speed_km_per_s": 1.9, "median_lifetime_ps": 4.4, "percent_of_heat_capacity_that_carries_half_the_heat": 0.51}, "frequency_below_which_heat_is_carried_cm-1": {"50%": 90, "90%": 275}, "percent_of_heat_by_frequency_cm-1": {"0 to 50": 19, "50 to 100": 38, "100 to 150": 18, "150 to 200": 8, "200 to 250": 5, "250 to 300": 3, "300 to 350": 2, "350 to 400": 2, "over 400": 4}, "percent_of_heat_by_branch": {"1": 15, "2": 22, "3": 18, "4": 8, "5": 6, "6": 3, "7 to 54": 27}, "modes_that_carry_the_most_heat": [{"branch": 3, "at": "q = (1/7, 0, 0)", "equivalent_wavevectors": 2, "frequency_cm-1": 72, "speed_km_per_s": 6.9, "lifetime_ps": 13, "percent_of_heat": 3.6}, {"branch": 3, "at": "q = (0, 0, 1/5)", "equivalent_wavevectors": 2, "frequency_cm-1": 48, "speed_km_per_s": 6.4, "lifetime_ps": 16, "percent_of_heat": 2.8}, {"branch": 2, "at": "q = (0, 1/5, 1/5)", "equivalent_wavevectors": 4, "frequency_cm-1": 47, "speed_km_per_s": 4.3, "lifetime_ps": 15, "percent_of_heat": 2.3}, {"branch": 2, "at": "q = (1/7, 1/5, 0)", "equivalent_wavevectors": 4, "frequency_cm-1": 54, "speed_km_per_s": 4.0, "lifetime_ps": 15, "percent_of_heat": 2.3}, {"branch": 2, "at": "q = (1/7, 0, 0)", "equivalent_wavevectors": 2, "frequency_cm-1": 41, "speed_km_per_s": 4.2, "lifetime_ps": 22, "percent_of_heat": 2.3}, {"branch": 2, "at": "q = (0, 1/5, 0)", "equivalent_wavevectors": 2, "frequency_cm-1": 34, "speed_km_per_s": 4.0, "lifetime_ps": 27, "percent_of_heat": 2.1}, {"branch": 3, "at": "q = (0, 1/5, 0)", "equivalent_wavevectors": 2, "frequency_cm-1": 66, "speed_km_per_s": 8.0, "lifetime_ps": 6.8, "percent_of_heat": 2.1}, {"branch": 3, "at": "q = (1/7, 0, −1/5)", "equivalent_wavevectors": 2, "frequency_cm-1": 64, "speed_km_per_s": 6.3, "lifetime_ps": 10, "percent_of_heat": 2.0}], "heat_capacity_weighted_anharmonic_linewidth_percent_of_frequency": 2.8, "cubic_forces_at_classical_thermal_displacements_percent_of_harmonic": 19, "four_phonon_percent_of_heat_carrying_phonons_scattering": 14, "tunnelling_percent_of_conductivity": 11}, "structure": {"cell": {"a": 4.893, "b": 8.159, "c": 8.883, "beta": 96.01}, "sites": [["Cu", "4a", 0, 0, 0], ["Fe", "4e", 0, 0.3303, 0.25], ["As", "4e", 0, 0.663, 0.25], ["O", "8f", 0.117, 0.4958, 0.1374], ["O", "8f", 0.1599, 0.185, 0.6351], ["O", "8f", 0.1684, 0.172, 0.1348]], "relaxed_in": "r²SCAN+U (U = 2.5 eV on Fe)", "starting_structure": "a calculated one from the Alexandria database"}, "ground_state": {"method": "r²SCAN+U", "program": "dft", "energy_above_hull_meV_per_atom": 137, "magnetic_order": "antiferromagnetic", "kind_of_order_is_decided_in_this_method": false}, "notes_on_the_results": {"notes": ["The direction of the lowest principal value lies 14° from c.", "The conductivity would be 21% higher without four-phonon scattering, and unchanged in the relaxation-time approximation.", "Our own correction for the longest sound waves, which phono3py's mesh samples poorly, gives 12% of the conductivity.", "The grains' walls are taken to scatter every phonon. The conductivity in grains includes 0.60 W/(m K) of tunnelling, which was calculated again with the walls' scattering added to the modes' widths. The values by axis within one grain include tunnelling.", "Tunnelling isn't calculated again for the mean values without four-phonon scattering and with one isotope of each element, but is held at 0.60 W/(m K).", "By the fitted force constants, the lowest optical mode at Γ is 66 cm⁻¹, moving the atoms mostly along a, with 40% of its kinetic energy on O (19% on O1 and 10% on O3), 35% on As and 25% on Fe; and the lowest mode of the waves that double the cell, at q = (0, 0, 1/2), is 42 cm⁻¹, moving the atoms mostly along a, with 34% of its kinetic energy on O (13% on O1 and 11% on O3), 29% on As, 21% on Fe and 16% on Cu. A mode can be low because its atoms are heavy, so these shares needn't show which atom is held most loosely.", "A separate calculation of its harmonic spectrum, by frozen waves, found no imaginary mode at its own wavevectors.", "The remaining notes are on the crystal's structure and ground state.", "The crystal's relaxation began in space group P-31c with 18 atoms in the primitive cell, and didn't keep that symmetry.", "The magnetic order is undecided, since the order that was lowest in rougher runs has no final run on this structure.", "The pattern of the opposed spins is in doubt, since the order that was lowest in rougher runs seems to lack a change of structure by which the ground state gained.", "The crystal has moments on Cu, which has no U, and in our tests on such compounds the gap in r²SCAN+U was typically a third of HSE06's."]}, "run_times": {"this_property": ["Drawing of randomly displaced supercells: 3 s on 4 vCPUs (Intel Xeon).", "r²SCAN+U single point, 44 runs (spin-polarised): from 37 s (108 atoms, 2×2×2 k-mesh) to 9.2 min (180 atoms, 2×2×2 k-mesh) on 16 vCPUs, summing to 1.9 h.", "PBEsol+U single point, 3 runs (36 atoms, spin-polarised): from 16 s (36 k-points) to 42 s (108 k-points) on 16 vCPUs (Intel Xeon), summing to 84 s.", "PBEsol+U search for the lowest filling of the orbitals (36 atoms, 12 k-points, spin-polarised, light settings): 3.7 min on 4 vCPUs (Intel Xeon).", "PBEsol+U relaxation (36 atoms, 36 k-points, spin-polarised, 7 steps): 17 s on 16 vCPUs (AMD EPYC).", "PBEsol+U single point with band energies, 3 runs (36 atoms, 108 k-points, spin-polarised): from 30 s (bands at 75 k-points) to 49 s (bands at 44 k-points) on 16 vCPUs, summing to 2.0 min.", "PBEsol+U DFPT permittivity and Born charges with their ground state (36 atoms, 72 k-points, further k-points of its own for the field's response, spin-polarised): 2.1 min on 16 vCPUs (AMD EPYC).", "phono3py and FourPhonon, phonon Boltzmann transport with three-phonon scattering and randomly sampled four-phonon processes, after a fit of force constants to given forces (18 atoms, 350 three-phonon q-points): 6.0 min on 16 vCPUs (AMD EPYC).", "Together these used 34 vCPU-hours."]}}